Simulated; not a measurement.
{"formula": "KHg(CN)2I", "space_group": "Cmcm", "property": "lattice thermal conductivity", "of": {"temperature_K": 600}, "method": {"name": "the phonons' Boltzmann equation with three-phonon, four-phonon and isotope scattering, and wave-like tunnelling between branches, on forces from r²SCAN+rVV10", "program": "The DFT code, phono3py 4.13 and FourPhonon 1.3, with our own scripts for the force constants", "known_error": "In our tests near 300 K, some in PBEsol, crystals that were too anharmonic for this method or had imaginary modes came out at 0.3 to 4 times the measured value."}, "notes": ["The crystal is taken as perfectly ordered, and any mixing of its elements on one kind of site, as in a solid solution, would usually lower the conductivity, and greatly if their masses differ widely.", "Wavevectors q are in the reciprocal axes of the conventional cell.", "The values leave out spin–orbit coupling.", "The remaining notes are on the crystal's structure and ground state.", "The gap in r²SCAN+rVV10 is typically 20 to 30% too narrow, by our tests.", "With spin–orbit coupling a gap in r²SCAN+rVV10 is usually too narrow, so it needn't be nearer the real one than the gap without."], "caution": "Some of these results are doubtful; see the notes after them.", "values": {"conductivity_W_per_m_K": null}, "structure": {"cell": {"a": 4.394, "b": 15.98, "c": 9.542}, "sites": [["K", "4c", 0, 0.2373, 0.25], ["Hg", "4a", 0, 0, 0], ["C", "8f", 0, 0.1231, 0.5563], ["N", "8f", 0, 0.1934, 0.5857], ["I", "4c", 0, 0.553, 0.25]], "relaxed_in": "r²SCAN+rVV10", "starting_structure": "a calculated one from the Materials Project"}, "ground_state": {"method": "r²SCAN+rVV10", "program": "dft", "energy_above_hull_meV_per_atom": 368, "magnetic_order": "none"}, "notes_on_the_results": {"notes": ["The conductivity isn't settled, since at 600 K the calculated widths of its phonons are on average 77.1% of their frequencies, counting none as over 100%, and we trust this perturbation theory only up to 8%. Without four-phonon scattering, whose calculated rates are unsure once they are so high, the mean width would be 11.9%. The fitted force constants give no imaginary phonon.", "The solution itself came to 1.65 W/(m K), as a mean over directions. That and the figures below may be far off, and count as no values. In our tests, crystals that were too anharmonic mostly came out at 0.4 to 0.9 times their measured conductivities, but CuI at 4 times. The force constants were fitted to the forces in 100 randomly displaced supercells, with Born charges found by perturbation theory with r²SCAN.", "By direction, the solution came to 0.15 W/(m K) along a, 4.38 along b and 0.41 along c.", "The heat capacity is 1.56 MJ/(m³ K). In displacements as large as classical thermal motion's, the cubic forces are 25% of the harmonic ones. The strongest bonds set that figure, which says little of a loosely held atom. Over all the modes, most of which carry little heat, the phonons' widths are on average 77.1% of their frequencies, and would be 11.9% without four-phonon scattering. Four-phonon collisions make 72% of the scattering of those that carry the heat.", "Half of the heat is carried by phonons below 21 cm⁻¹, and nine tenths below 103, in a spectrum that reaches 2237 and whose widest gap runs from 433 to 2234. Half is carried by free paths of over 1.1 nm, in modes that hold 0.75% of the heat capacity. Half is carried by phonons that are faster than 1.2 km/s, and half by those that live longer than 0.75 ps. These medians follow whichever modes still carry the heat, so more scattering can raise them. Those figures are of the mean over directions. In the worst one, half of the heat is carried by modes that hold 0.58% of the heat capacity, and the carriers' velocities have a median component that way of 1.0 km/s, and their lifetimes a median of 0.57 ps. In the best, those are 0.11%, 1.1 km/s and 1.7 ps.", "By frequency, in steps of 20 cm⁻¹ from zero, the shares of the heat are 45, 25, 8, 8, 3, 5 and 3%, with 3% above 140. By branch, counted from the lowest at each wavevector, the first 6 carry 24, 16, 22, 3, 4 and 2%, and the other 36 together 28%.", "These are the 8 modes with the largest shares of the heat on this mesh of 546 wavevectors, each with its number of equivalent wavevectors, its frequency, speed and lifetime, and their joint share: branch 3 at q = (0, 1/3, 0), ×2, 17 cm⁻¹, 2.3 km/s, 5.7 ps, 7.2%; branch 1 at q = (1/13, 0, 1/7), ×4, 9 cm⁻¹, 1.2 km/s, 8.2 ps, 3.6%; branch 3 at q = (0, 0, 1/7), ×2, 12 cm⁻¹, 2.4 km/s, 3.8 ps, 3.1%; branch 3 at q = (1/13, 0, 0), ×2, 14 cm⁻¹, 2.3 km/s, 3.0 ps, 3.1%; branch 3 at q = (0, 1/3, 1/7), ×4, 21 cm⁻¹, 2.1 km/s, 1.7 ps, 2.8%; branch 2 at q = (1/13, 0, 1/7), ×4, 9 cm⁻¹, 1.3 km/s, 5.5 ps, 2.7%; branch 1 at q = (0, 0, 1/7), ×2, 6 cm⁻¹, 1.3 km/s, 11 ps, 2.7%; branch 1 at q = (1/13, 0, 0), ×2, 7 cm⁻¹, 1.1 km/s, 7.8 ps, 1.9%. The modes nearest Γ also stand for the longer waves that the mesh misses, so their shares, and those of the lowest frequencies, depend on the mesh. The four-phonon rates are sampled at random, so the lifetime and share of a mode that is scattered mostly that way can be far off.", "It would be 10% higher without four-phonon scattering, the same with one isotope of each element, and the same by relaxation times, which treat every collision as resisting the flow. Tunnelling between modes gives 97% of it, or 1.6 W/(m K), which is left out of the shares of the heat above. In grains of 100 nm, whose walls scatter every phonon, it is 1.64 W/(m K), or 99% as much. That includes 1.6 W/(m K) of tunnelling, which was calculated again with the walls' scattering added to the modes' widths. Of the heat in those grains, tunnelling aside, half is carried below 21 cm⁻¹ and nine tenths below 105, and the lowest three branches carry 61%. With tunnelling, the conductivity within such a grain is 0.15 W/(m K) along a, 4.38 along b and 0.41 along c. Tunnelling isn't calculated again for the mean values without four-phonon scattering and with one isotope of each element, but is held at 1.6 W/(m K).", "By the fitted force constants, the lowest optical mode at Γ is 31 cm⁻¹, moving the atoms mostly along a, with 98% of its kinetic energy on Hg; and the lowest mode of the waves that double the cell, at q = (1/2, 1/2, 0), is 20 cm⁻¹, with 50% of its kinetic energy on Hg and 35% on I. Under 40 cm⁻¹ the fit can be off by tens of cm⁻¹, and can hide a weak instability. A mode can be low because its atoms are heavy, so these shares needn't show which atom is held most loosely.", "At 600 K its phonons are strongly damped. Heat then also shifts their frequencies, which is left out, and can change the value by a third or more. The widths and the four-phonon share may be too high, and the conductivity too low, since the crystal has stiff bonds, with phonons up to 2237 cm⁻¹, and where such bonds swing, as in a molecular ion, this method can overstate four-phonon scattering.", "A separate calculation of its harmonic spectrum, by frozen waves, found no imaginary mode at its own wavevectors."]}, "run_times": {"this_property": ["Drawing of randomly displaced supercells: 2 s on 4 vCPUs (AMD EPYC).", "r²SCAN+rVV10 single point, 96 runs: from 5 s (70 atoms, 2 k-points) to 28 s (70 atoms, 4 k-points) on 16 vCPUs, summing to 16 min.", "r²SCAN+rVV10 single point, 8 runs: from 22 s (70 atoms, 1 k-point) to 35 s (42 atoms, 4 k-points) on 4 vCPUs (Intel Xeon), summing to 3.9 min.", "r²SCAN DFPT permittivity and Born charges with their ground state (14 atoms, 48 k-points, further k-points of its own for the field's response): 44 s on 16 vCPUs (Intel Xeon).", "phono3py and FourPhonon, phonon Boltzmann transport with three-phonon scattering and randomly sampled four-phonon processes, after a fit of force constants to given forces (14 atoms, 546 three-phonon q-points): 4.3 min on 16 vCPUs (AMD EPYC).", "Together these used 6.0 vCPU-hours."]}}